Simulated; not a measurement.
{"formula": "Ga4BiSb2Te", "space_group": "I-42m", "property": "plasma frequency and Fermi velocity", "method": {"name": "r²SCAN+rVV10", "program": "The DFT code and BoltzTraP2 26.3.1", "known_error": "In our tests on 28 metals, its plasma frequencies missed the measured ones by 13% in the median and were mostly too high, most of all in the magnets Fe and FeSn, at 1.7 and 2.6 times the measured."}, "notes": ["BoltzTraP2 interpolated the bands from 210 irreducible k-points. The sums over the Fermi surface are at 300 K, without spin–orbit coupling. The plasma frequency is Drude's, unscreened. All electrons are taken to have one mean free path λ, which isn't calculated. Correlations that make electrons heavier are left out."], "structure": {"cell": {"a": 6.255, "c": 12.529}, "sites": [["Ga", "8i", 0.2493, 0.2493, 0.1299], ["Bi", "2a", 0, 0, 0], ["Sb", "4d", 0, 0.5, 0.25], ["Te", "2b", 0, 0, 0.5]], "relaxed_in": "r²SCAN+rVV10", "starting_structure": "a calculated one from the Alexandria database"}, "values": {"plasma_frequency_eV": 3.48, "rms_fermi_velocity_1e5_m_per_s": 6.4, "resistivity_times_mean_free_path_1e-16_ohm_m2": 28.6, "lowest_plasma_frequency_eV": 3.08, "highest_plasma_frequency_eV": 3.67, "resistivity_times_mean_free_path_along_best_axis_1e-16_ohm_m2": 26.9, "resistivity_times_mean_free_path_along_worst_axis_1e-16_ohm_m2": 32.9}, "ground_state": {"method": "r²SCAN+rVV10", "program": "dft", "energy_above_hull_meV_per_atom": 121, "magnetic_order": "none"}, "notes_on_the_results": {"notes": ["The plasma frequency is 3.67 eV in the ab plane and 3.08 along c, with a root mean square of 3.48. On their own k-mesh, these sums have 0.35 states per eV and atom at the Fermi level.", "The resistivity times λ is 26.9 × 10⁻¹⁶ Ω m² in the ab plane and 32.9 along c, with a harmonic mean of 28.6."]}, "run_times": {"this_property": ["r²SCAN+rVV10 single point with band energies (8 atoms, 200 k-points, bands at 38 k-points): 30 s on 4 vCPUs (Intel Xeon).", "r²SCAN+rVV10 single point with band energies, 4 runs (8 atoms, 200 k-points): from 20 s (bands at 210 k-points) to 95 s (bands at 320 k-points) on 16 vCPUs, summing to 2.9 min.", "BoltzTraP2, band interpolation and Boltzmann transport, 3 runs (8 atoms, 5 bands): from 4 s (38 irreducible k-points) to 5 s (210 irreducible k-points) on 4 vCPUs (AMD EPYC), summing to 13 s.", "Together these used 48 vCPU-minutes."]}}